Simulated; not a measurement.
{"formula": "Rb2Be3Se4", "space_group": "Ibam", "property": "effective masses", "method": {"name": "r²SCAN without spin–orbit coupling or phonons, as the bare bands' conductivity masses, averaged over each edge's carriers at 300 K", "program": "The DFT code and BoltzTraP2 26.3.1", "known_error": "In our tests against HSE06 with spin–orbit coupling, r²SCAN's mean masses were 8% off for the electrons of 12 semiconductors and 13% off for the holes of nine, which were mostly too light."}, "notes": ["A carrier's mass is the harmonic mean over directions.", "The distance to the next band is the least at one k-point, among the states within 0.1 eV of the edge.", "Coordinates of k are in the reciprocal axes of the conventional cell.", "The remaining notes are on the crystal's structure and ground state.", "The gap in r²SCAN is typically 20 to 30% too narrow, by our tests."], "structure": {"cell": {"a": 5.517, "b": 10.903, "c": 13.787}, "sites": [["Rb", "8j", 0.2331, 0.3779, 0], ["Be", "4a", 0, 0, 0.25], ["Be", "8g", 0, 0.2639, 0.25], ["Se", "16k", 0.2268, 0.1314, 0.1601]], "relaxed_in": "r²SCAN", "starting_structure": "a calculated one from the Open Quantum Materials Database"}, "values": {"electron_mass_mₑ": 0.47, "electron_masses_by_direction_mₑ": {"along b": 0.41, "along a": 0.42, "along c": 0.62}, "electron_density_of_states_mass_mₑ": 0.47, "effective_density_of_conduction_states_at_300_K_per_cm3": 8e+18, "conduction_bottom_at": "zone-boundary point k = (0, 0, 1)", "distance_to_the_next_conduction_band_eV": 0.52, "hole_mass_mₑ": 1.6, "hole_masses_by_direction_mₑ": {"along a": 0.98, "along b": 1.3, "along c": 8.1}, "hole_density_of_states_mass_mₑ": 2.8, "effective_density_of_valence_states_at_300_K_per_cm3": 1.2e+20, "valence_top_at": "Γ", "distance_to_the_next_valence_band_eV": 0.0}, "ground_state": {"method": "r²SCAN", "program": "dft", "energy_above_hull_meV_per_atom": 0, "magnetic_order": "none"}, "run_times": {"this_property": ["r²SCAN single point with band energies, 6 runs (18 atoms, 32 k-points): from 19 s (bands at 30 k-points) to 47 s (bands at 320 k-points) on 16 vCPUs (Intel Xeon), summing to 3.5 min.", "BoltzTraP2, band interpolation and Boltzmann transport (18 atoms, 5 bands, 613 irreducible k-points): 14 s on 4 vCPUs (AMD EPYC).", "Together these used 57 vCPU-minutes."]}}